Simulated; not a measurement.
{"formula": "MnFe2CuN", "space_group": "P4/mmm", "property": "Bader charges", "method": {"name": "r²SCAN, with Bader's analysis of the density", "program": "our DFT code", "known_error": "In our tests on over 100 crystals, our DFT code's and VASP's mean charges of an element differed by 0.01 e in the median, and by about 0.3 e at most, in perchlorates, where our DFT code's match a calculation with all the electrons."}, "notes": ["A Bader charge is not an oxidation state: in a salt it's usually smaller, and in an alloy it also counts how the atoms share the space.", "Our own script averages the atoms' charges, and gives any maximum of the density on a bond between two like atoms of a non-metal or metalloid to those atoms.", "Electrons between the atoms, as in an electride, count as an atom's unless the density has a maximum there.", "The remaining notes are on the crystal's structure and ground state.", "r²SCAN can give a metal moments that are too large, or that the real one lacks, and can choose the wrong order.", "r²SCAN puts the magnetic metals Cr, Fe and Co too low in energy beside many of their compounds, so this crystal's energy above the hull may be too high."], "structure": {"cell": {"a": 3.766, "c": 3.971}, "sites": [["Mn", "1a", 0, 0, 0], ["Fe", "2e", 0, 0.5, 0.5], ["Cu", "1c", 0.5, 0.5, 0], ["N", "1b", 0, 0, 0.5]], "relaxed_in": "r²SCAN", "starting_structure": "a calculated one from the Alexandria database"}, "values": {"mean_charges_e": {"Mn": 0.84, "Fe": 0.6, "Cu": -0.41, "N": -1.61}, "mean_basin_volumes_Å3": {"Mn": 10.8, "Fe": 11.1, "Cu": 14.6, "N": 8.8}}, "ground_state": {"method": "r²SCAN", "program": "our DFT code", "energy_above_hull_meV_per_atom": 124, "magnetic_order": "ferromagnetic"}, "run_times": {"this_property": ["Our DFT code, r²SCAN single point with Bader charges (5 atoms, 2,000 k-points, spin-polarised): 63 s on 4 vCPUs (AMD EPYC)."]}}